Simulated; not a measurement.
{"film": "amorphous MgSiO₃", "guest": "Ba", "method": "Plane-wave PAW DFT in our DFT code, at Γ, in fixed periodic cells with one added atom of the guest. Many starts were proposed by a learned potential, and r²SCAN found every structure here, with a cutoff of 330 eV, coarse grids and a held total spin. Energies are single points at those structures, with a free spin and the program's search for lower electronic states, in r²SCAN, r²SCAN+rVV10 and PBEsol at 570 eV, and in HSE06 and DD-PBE0 at 510 eV. (The cutoffs are smooth, and the program's warnings quote their upper ends, 10% higher.) Another method may prefer another site, spin or path than r²SCAN's. DD-PBE0 is PBE0 with 1/ε∞ of exact exchange, here 0.4. A full shell with a wide gap was tested for a magnetic state only in r²SCAN. There is no spin–orbit coupling, and no thermal or zero-point term. A cell's highest filled and lowest empty Kohn–Sham levels are given where they lie at the guest, shifted for its images, which can put them outside the gap.", "cells": "The film is modelled by 5 periodic cells, with no surface, which were chosen from 8 for a low energy and a wide gap. They were quenched from the melt, with springs to keep hot anions from pairing: 5 by the learned potential NEP89, under 1 GPa, at a median of about 9 K/ps. The learned potential PET-MAD-S 1.6 then annealed each briefly and kept whichever of 210 or more local disturbances lowered it, and r²SCAN+rVV10 relaxed it to zero stress. This record uses 2 of them.", "check_against_measurements": "We found no measured energy of solution or charge level to check these against. Ten ions' bonds in silica, two silicate glasses and As₂Se₃ were a mean of 3.7% from those in X-ray absorption, and mostly too long, which missed our mark of 3%. The measured ions have compensating charges nearby, which these lack, and six are in a glass of another composition.", "known_errors": "Cells scatter by a median 0.14 eV, and in 10 trials another seed's first search moved the stablest energy by a mean of 0.15 eV (each about 6% of a typical one), and at worst by 0.65 eV. In cells four times as large, 9 energies at charge +1 moved by a mean of 0.02 eV (about 1%), 16 at +2 by 0.10 eV (2%), and 10 at higher charges by 0.25 eV (5%), and at worst by 0.53 eV. About a tenth of charged sites have a potential that is centred away from the guest, and can be further off. VASP's r²SCAN, at the same structures, differed from 21 energies of solution by a mean of 0.04 eV (1.5%). A search twice as hard found a site over 0.1 eV lower for 16 of 81 charges, and ended that much higher for 3. Real films have rarer and deeper sites, and other defects, than a few small cells do, and their density may differ.", "film_alone": {"atoms_in_a_cell": {"Mg": 22, "O": 66, "Si": 22}, "density_g_per_cm3": 2.81, "r²SCAN_permittivity_at_Γ_as_a_median_of_three_cells": {"static": 7.14, "optical": 2.53}, "gap_at_Γ_eV": {"r²SCAN": 4.49, "r²SCAN+rVV10": 4.39, "PBEsol": 3.8, "HSE06": 5.57, "DD-PBE0": 7.84}}, "definitions": "An energy of solution is that of moving one atom from its own crystal (bcc Ba, relaxed in each semilocal method on a dense mesh), or from the vacuum, to the lowest site found in a cell. Any electrons go to or from the middle of that method's gap. A real contact sets another Fermi level, and each eV higher adds the charge × 1 eV, so a negative energy needn't mean that the metal dissolves. A charge is the whole cell's, and needn't be the guest's oxidation state. Its images are corrected by Kumagai and Oba's scheme. Charges from 0 to +2 were tried. A learned potential relaxed over 100 starts in a cell, in its voids and its bonds, and at each charge r²SCAN relaxed the lowest few and some others. In cell 1 r²SCAN also started from low sites found there for Ca. In cell 2 r²SCAN also started from low sites found there for Ca. The guest replaces no atom, so a slow reaction with the film could end lower. A charge has values only if r²SCAN leaves no loose electron, hole or spin in the film in at least half of the cells, though the film's own bonds may take up or give a pair of electrons. A level under 0 or over the gap lies in a band. Two of the film's atoms count as bonded up to 0.33 Å over their covalent radii's sum, unless both are Si, Ge, B or P and they share two or more N, O or C neighbours. A bond is listed as broken or made only if their distance also changes by over 0.5 Å, and a metal's contacts with metals, Si or Ge aren't listed.", "stablest_charge_at_mid-gap": {"r²SCAN": "+2", "r²SCAN+rVV10": "+2", "PBEsol": "+2", "HSE06": "+2", "DD-PBE0": "+2"}, "its_mean_energy_of_solution_eV": {"from_its_crystal": {"r²SCAN": -4.06, "r²SCAN+rVV10": -4.44, "PBEsol": -4.01}, "from_the_free_atom": {"r²SCAN": -6.08, "r²SCAN+rVV10": -6.64, "PBEsol": -6.13, "HSE06": -6.11, "DD-PBE0": -6.77}}, "references'_moments_μB": {"an_atom_of_its_crystal": {"r²SCAN": 0.0, "r²SCAN+rVV10": 0.1, "PBEsol": 0.0}}, "mean_charge_levels_over_the_valence_edge_eV": {"r²SCAN": {"+2/0": 3.77}, "r²SCAN+rVV10": {"+2/0": 3.75}, "PBEsol": {"+2/0": 3.38}, "HSE06": {"+2/0": 4.64}, "DD-PBE0": {"+2/0": 6.07}}, "methods_agree_on": {"the_stablest_charge": true, "the_sign_from_its_crystal": true, "the_sign_from_the_free_atom": true}, "by_charge": {"0": {"mean_from_its_crystal_eV": {"r²SCAN": -1.02, "r²SCAN+rVV10": -1.32, "PBEsol": -1.05}, "mean_from_the_free_atom_eV": {"r²SCAN": -3.04, "r²SCAN+rVV10": -3.52, "PBEsol": -3.17, "HSE06": -2.42, "DD-PBE0": -2.47}, "r²SCAN_lowest_sites": {"cell 1": {"from_its_crystal_eV": -0.88, "film's_bonds_changed": {"broken": {"Mg–O": 4, "Si–O": 2}, "made": {"Mg–O": 3, "Si–Si": 1}}, "neighbours_Å": "O 2.67, O 2.69, O 2.73, O 2.88, O 2.92, O 3.00, O 3.10, O 3.18, O 3.21", "guest's_Bader_charge_e": 1.65, "cell's_moment_μB": 0, "atoms_within_3.6_Å_of_the_guest_xyz": "O 1.84 -1.82 0.66; O -0.64 -0.22 -2.60; O 2.53 1.02 0.05; O -0.73 0.82 2.66; O -1.05 -1.89 1.96; O -1.13 2.23 -1.65; O 1.67 -0.06 2.62; Mg 0.99 -1.90 2.34; O -1.58 -2.63 -0.85; O 0.87 2.98 0.79; Si -1.66 1.12 -2.70; Mg -2.40 -0.47 2.32; O -3.43 -0.57 0.35; Si 2.43 2.50 0.72"}, "cell 2": {"from_its_crystal_eV": -1.17, "film's_bonds_changed": {"broken": {"Mg–O": 11, "Si–O": 2}, "made": {"Mg–O": 13, "Si–Si": 1}}, "neighbours_Å": "O 2.62, O 2.65, O 2.69, O 2.73, O 2.86, O 2.90, O 2.93, O 3.11, O 3.13, O 3.37", "cell's_moment_μB": 0, "atoms_within_3.6_Å_of_the_guest_xyz": "O 0.39 -2.29 1.21; O -0.72 0.05 2.55; O 0.55 2.48 -0.88; O -2.69 0.11 0.48; O 1.02 1.87 1.91; O 2.11 0.63 -1.88; O 2.39 -0.60 1.59; O -2.23 1.24 -1.79; O 0.62 -1.28 -2.79; Si 2.08 2.18 -1.32; O -1.75 2.66 1.10; Mg -1.11 -1.86 2.58; Si 0.26 1.16 3.17; Si 1.86 -2.05 1.97; Si 1.18 0.21 -3.18; Si -3.37 0.38 -1.05; Si -2.89 1.53 1.41; Mg 0.28 3.44 0.90; O 0.04 1.30 -3.32"}}}, "+2": {"mean_from_its_crystal_eV": {"r²SCAN": -4.06, "r²SCAN+rVV10": -4.44, "PBEsol": -4.01}, "mean_from_the_free_atom_eV": {"r²SCAN": -6.08, "r²SCAN+rVV10": -6.64, "PBEsol": -6.13, "HSE06": -6.11, "DD-PBE0": -6.77}, "r²SCAN_lowest_sites": {"cell 1": {"from_its_crystal_eV": -3.91, "charge_correction_in_that_eV": 1.06, "film's_bonds_changed": {"broken": {"Mg–O": 5}, "made": {"Mg–O": 7}}, "neighbours_Å": "O 2.58, O 2.67, O 2.72, O 2.80, O 2.83, O 3.05, O 3.14, O 3.35", "guest's_Bader_charge_e": 1.65, "cell's_moment_μB": 0, "atoms_within_3.6_Å_of_the_guest_xyz": "O -0.82 -0.10 -2.44; O 1.67 -2.05 0.35; O 2.56 0.89 0.04; O -0.69 0.61 2.65; O -1.05 -2.03 1.67; O 0.88 2.83 0.70; O 1.72 -0.26 2.62; Mg 1.04 -2.09 2.13; O -1.54 2.41 -1.74; Si 2.45 2.38 0.71; Mg -2.21 -0.74 2.59; Si -1.85 1.15 -2.72; O -3.42 -0.87 -0.10"}, "cell 2": {"from_its_crystal_eV": -4.22, "charge_correction_in_that_eV": 0.93, "film's_bonds_changed": {"broken": {"Mg–O": 25}, "made": {"Mg–O": 25}}, "neighbours_Å": "O 2.57, O 2.66, O 2.67, O 2.70, O 2.72, O 2.83, O 3.01, O 3.03", "guest's_Bader_charge_e": 1.66, "cell's_moment_μB": 0, "atoms_within_3.6_Å_of_the_guest_xyz": "O -2.15 1.24 0.66; O -0.76 1.85 -1.76; O 1.78 1.68 -1.07; O 0.47 -0.87 -2.51; O -1.60 -2.20 -0.06; O 1.43 1.30 2.08; O 2.89 -0.25 0.81; O 1.66 -2.54 0.03; Si 0.75 2.26 -2.10; Si 2.55 -1.81 1.16; O -3.16 -0.30 -1.11; O 1.57 -1.77 2.48; Si -2.80 -1.92 -1.09; Mg 1.86 -2.27 -2.06"}}}}, "charges_with_no_value": {"+1": "In r²SCAN an electron lies in the film, away from the guest, in most or all of the cells."}, "doubts": ["Some of these results are doubtful; see the notes after them."], "notes_on_the_results": {"doubts": ["At charge 0 in cell 2, the film ends 0.36 eV lower in r²SCAN once the guest is taken out again, and that gain isn't counted."]}, "run_times": ["the guest's starting places, by geometry alone, 2 runs: 11 to 12 s each on 4 vCPUs (AMD EPYC 9755).", "relaxations with a learned potential, and not DFT, 12 runs (111 atoms): 5 to 25 s each on one shared H100.", "relaxations at each charge, in r²SCAN at the searches' cutoff, in our DFT code, 2 runs (111 atoms): 41 to 46 s each on one H100.", "relaxations at each charge, in r²SCAN at the searches' cutoff, in our DFT code, 5 runs (111 atoms): 39 to 56 s each on 4 vCPUs (AMD EPYC 9755).", "single points in r²SCAN, then r²SCAN+rVV10, then PBEsol, with the search for lower states, in our DFT code, 6 runs (110 to 111 atoms): 44 to 99 s each on 8 vCPUs (AMD EPYC, AMD EPYC 9755).", "single points in HSE06, then DD-PBE0, with the search for lower states, in our DFT code, 2 runs (110 atoms): 12 s each on one H200.", "relaxations of the film with the guest taken out, in r²SCAN at the searches' cutoff, in our DFT code, 2 runs (110 atoms): 292 to 333 s each on 4 vCPUs (AMD EPYC 9755).", "single points in r²SCAN, with the search for lower states, in our DFT code, 2 runs (110 atoms): 84 to 95 s each on 8 vCPUs (AMD EPYC 9755).", "single points in HSE06, then DD-PBE0, with the search for lower states, in our DFT code, 4 runs (111 atoms): 15 to 21 s each on one H100.", "the free atom in r²SCAN, in our DFT code (1 atoms): 441 s on 8 vCPUs (AMD EPYC).", "the free atom in r²SCAN+rVV10, in our DFT code (1 atoms): 303 s on 8 vCPUs (AMD EPYC).", "the free atom in PBEsol, in our DFT code (1 atoms): 15 s on 8 vCPUs (AMD EPYC).", "the free atom in HSE06, in our DFT code (1 atoms): 33 s on 8 vCPUs (AMD EPYC).", "the free atom in DD-PBE0, in our DFT code (1 atoms): 84 s on 8 vCPUs (AMD EPYC 9755).", "the guest's own crystal, relaxed in r²SCAN, in our DFT code (1 atoms): 53 s on 8 vCPUs (AMD EPYC).", "the guest's own crystal, relaxed in r²SCAN+rVV10, in our DFT code (1 atoms): 241 s on 8 vCPUs (AMD EPYC).", "the guest's own crystal, relaxed in PBEsol, in our DFT code (1 atoms): 17 s on 8 vCPUs (AMD EPYC)."]}